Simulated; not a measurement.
{"reaction": "HfEt4 → HfEt3 + Et", "what": "Loss of Et from tetraethylhafnium as a radical, in the gas", "ligands": {"Et": "ethyl"}, "about": "Each species is calculated as one uncharged molecule in vacuum, in its lowest form found, whatever its form in a real solid, liquid or vapour. Molecules are chosen to fill series, and some have never been made.", "series": ["Loss of Et from MEt4 as a radical, in the gas", "Loss of X from HfX4 as a radical, in the gas", "Loss of Et from HfEt3Z as a radical, in the gas", "Loss of Et from HfEtZ3 as a radical, in the gas", "Loss of Et from HfEtₙCp₄₋ₙ as a radical, in the gas", "Loss of Et from HfEtₙ as a radical, in the gas"], "method": {"program": "The DFT code, in Gaussian basis sets, with all electrons and scalar relativity (X2C).", "structures": "Shapes, conformers and spins were searched with the learned potential OrbMol-v2. The lowest few of each spin were then relaxed in PBE0-D3(BJ), which also gave the harmonic vibrations. That used x2c-TZVPPall on C and H, and the energies' basis on other atoms.", "energies": "Single points on those structures, each with a search for lower electronic states, in x2c-TZVPPall (quadruple zeta from K on) with added diffuse functions, and with no counterpoise correction. Open shells are unrestricted, and so is a singlet where that lowers it. Each species has the spin that is lowest in ωB97M-V, which is the main method. ωB97M(2) is a double hybrid. Its second-order term can fail badly for a partly filled d shell, above all in the first row.", "CCSD(T)": "On restricted Hartree–Fock orbitals, in x2c-TZVPPall, plus MP2's change on going to x2c-QZVPPall with added diffuse functions. Hf to Hg instead have cc-pwCVTZ-PP and cc-pwCVQZ-PP, with core potentials. The valence is correlated, with any shells just under it, and the rest is frozen. It isn't extrapolated to a complete basis.", "thermal_terms": "An ideal gas at 1 bar, of rigid rotors with PBE0-D3(BJ)'s unscaled harmonic vibrations. The entropy of modes under about 100 cm⁻¹ is damped by Grimme's formula. Only one conformer counts, so entropies and free energies of floppy molecules are rough. All the methods share these terms, and the spin–orbit shift.", "charges_and_bond_orders": "Intrinsic charges and spin populations come from the DFT code's own form of intrinsic atomic orbitals, and bond orders are Wiberg–Mayer indices in similar orbitals.", "spin_orbit_coupling": "Its shift is that of self-consistent two-component PBE0, in a triple-zeta basis with spin–orbit core potentials on heavy atoms. A light degenerate radical has its first-order lowering instead, and a free F, Cl or Br atom has its hydride's shift plus that lowering (an atom's from the DFT code's built-in PBE atom)."}, "check_against_measurements": "This reaction counts as unchecked, as the check had too few cases like it. On 30 measured transition metals' bond enthalpies (nearly all to F, Cl or methyl, and none of them to Zr or Hf), ωB97M-V is off by a mean of 18 kJ/mol (4.8%), and passes the marks that were set beforehand.", "check_of_the_search": "Of 139 random reactions that were searched again, with 2.5 times the effort and other random starts, 0 of 263 species and 2 of 32 saddles came out over 4 kJ/mol lower. The largest fall in a barrier was 41 kJ/mol (13%). The reaction enthalpies moved by a mean of 0.1 kJ/mol (0.04%). That leaves out 1 whose repeat hadn't ended.", "products_less_reactants": {"enthalpy_at_298_K_kJ_per_mol": {"ωB97M-V": 320.5, "PBE0-D3(BJ)": 302.3, "r²SCAN-D4": 289.6, "ωB97M(2)": 319.5, "CCSD(T)": 317.7}, "agreement": "The 5 values agree on its sign. They span 31 kJ/mol, or 10% of ωB97M-V's.", "its_parts_kJ_per_mol": {"ωB97M-V electronic energy": 331.4, "spin–orbit shift": -0.1, "PBE0-D3(BJ) zero-point energy": -13.0, "heating to 298 K": 2.2}, "PBE0-D3(BJ)_entropy_at_298_K_J_per_mol_K": 179, "ωB97M-V_Gibbs_energy_at_1_bar_kJ_per_mol": {"298 K": 267, "500 K": 229, "700 K": 192}, "D3(BJ)_dispersion's_part_of_PBE0's_value_kJ_per_mol": 16.2}, "the_broken_bond_in_PBE0-D3(BJ)": {"ligand": "Et", "distances_Å": {"Hf–C": 2.208}, "bond_order": 0.85, "relaxed_force_constant_N_per_m": 187, "ligand's_intrinsic_charge_e": -0.38, "ligand's_Bader_charge_e": -0.56, "electronic_energy_to_part_the_unrelaxed_fragments_kJ_per_mol": 362, "their_relaxation_afterwards_kJ_per_mol": {"the rest": -11, "the ligand": -37}}, "ceilings_on_the_rate": {"method": "A rough ceiling, as no path was searched: the equilibrium constant, times the rate at which the two products would rejoin if every collision of hard spheres 5 Å across did so, and at most kT/h. A barrier to rejoining, a change of spin or the need to line up makes the real rate lower, perhaps by powers of ten. It's the forward rate alone, in the high-pressure limit, so a small molecule at a reactor's pressure can be far slower, and a surface far faster. The rates aren't checked against measurements, and an error of 10 kJ/mol changes one 8-fold at 300 °C. The methods share their entropies, whose error can be tenfold too, and isn't in the spread.", "200 °C": {"log10_of_the_rate_per_s": {"ωB97M-V": -16.0, "PBE0-D3(BJ)": -14.0, "r²SCAN-D4": -12.6, "ωB97M(2)": -15.9, "CCSD(T)": -15.7}, "spread_across_methods_in_powers_of_ten": 3.4, "in_ωB97M-V": {"set_by": "the products' parting", "ΔH_kJ_per_mol": 319, "log10_of_the_prefactor_of_exp(−ΔH/RT)_per_s": 19.3}}, "300 °C": {"log10_of_the_rate_per_s": {"ωB97M-V": -9.8, "PBE0-D3(BJ)": -8.2, "r²SCAN-D4": -7.0, "ωB97M(2)": -9.8, "CCSD(T)": -9.6}, "spread_across_methods_in_powers_of_ten": 2.8, "in_ωB97M-V": {"set_by": "the products' parting", "ΔH_kJ_per_mol": 318, "log10_of_the_prefactor_of_exp(−ΔH/RT)_per_s": 19.2}}, "400 °C": {"log10_of_the_rate_per_s": {"ωB97M-V": -5.5, "PBE0-D3(BJ)": -4.1, "r²SCAN-D4": -3.1, "ωB97M(2)": -5.4, "CCSD(T)": -5.3}, "spread_across_methods_in_powers_of_ten": 2.4, "in_ωB97M-V": {"set_by": "the products' parting", "ΔH_kJ_per_mol": 317, "log10_of_the_prefactor_of_exp(−ΔH/RT)_per_s": 19.1}}}, "species": [{"species": "HfEt4", "name": "tetraethylhafnium", "formula": "C8H20Hf", "spin": "singlet", "starts_relaxed": {"by the learned potential": 32, "by DFT, until clearly higher": 3}, "in_PBE0-D3(BJ)": {"bonds_to_the_centre": [{"ligand": "Et", "count": 4, "distances_Å": {"Hf–C": 2.208}, "bond_order": 0.85, "relaxed_force_constant_N_per_m": 187, "ligand's_intrinsic_charge_e": -0.38}], "angles_degrees": {"C–Hf–C": [108, 109, 110, 111]}, "centre's_charge_e": {"intrinsic": 1.51, "Bader": 2.26}, "dipole_moment_D": 0.0, "highest_filled_level_eV": -6.73, "orbital_gap_eV": 6.16, "zero_point_energy_kJ_per_mol": 661.3, "entropy_at_298_K_J_per_mol_K": 564, "strongest_harmonic_infrared_bands_[cm⁻¹,km/mol]": [[431, 72], [906, 58], [3020, 193], [3076, 138], [3092, 130]], "atoms_Å": "Hf 0.000 0.000 0.000; C -2.874 0.414 1.051; C -2.025 0.868 -0.140; H -3.021 -0.670 1.054; H -2.407 0.672 2.007; H -3.870 0.867 1.061; H -1.942 1.964 -0.147; H -2.515 0.599 -1.084; C 0.539 2.302 2.158; C 1.074 0.955 1.670; H 1.118 2.711 2.992; H 0.557 3.054 1.364; H -0.497 2.229 2.498; H 1.079 0.227 2.497; H 2.128 1.055 1.370; C 1.963 -0.850 -2.378; C 1.110 0.316 -1.877; H 1.363 -1.747 -2.556; H 2.480 -0.624 -3.317; H 2.734 -1.127 -1.653; H 1.736 1.210 -1.743; H 0.366 0.597 -2.639; C -1.176 -2.774 -0.673; C -0.211 -2.169 0.351; H -1.271 -3.860 -0.579; H -2.184 -2.360 -0.575; H -0.853 -2.580 -1.702; H 0.777 -2.643 0.264; H -0.555 -2.380 1.372"}}, {"species": "HfEt3", "name": "triethylhafnium", "formula": "C6H15Hf", "spin": "doublet", "⟨S²⟩_in_ωB97M-V": 0.751, "starts_relaxed": {"by the learned potential": 40, "by DFT, until clearly higher": 3}, "in_PBE0-D3(BJ)": {"bonds_to_the_centre": [{"ligand": "Et", "count": 3, "distances_Å": {"Hf–C": 2.184}, "bond_order": 0.89, "relaxed_force_constant_N_per_m": 175, "ligand's_intrinsic_charge_e": -0.37}], "angles_degrees": {"C–Hf–C": [115]}, "centre's_charge_e": {"intrinsic": 1.11, "Bader": 1.71}, "centre's_intrinsic_spin_population": 0.99, "dipole_moment_D": 0.02, "highest_filled_level_eV": -4.51, "orbital_gap_eV": 3.22, "zero_point_energy_kJ_per_mol": 492.5, "entropy_at_298_K_J_per_mol_K": 488, "strongest_harmonic_infrared_bands_[cm⁻¹,km/mol]": [[468, 64], [2912, 46], [3023, 199], [3081, 94], [3101, 63]], "atoms_Å": "Hf 0.000 0.000 0.000; C -1.320 2.334 1.823; C -0.046 1.541 1.547; H -2.175 1.677 2.005; H -1.233 2.988 2.696; H -1.584 2.968 0.972; H 0.227 0.937 2.436; H 0.809 2.212 1.385; C -1.898 -0.398 -2.598; C -1.881 -0.258 -1.079; H -2.892 -0.632 -2.993; H -1.568 0.523 -3.085; H -1.228 -1.193 -2.939; H -2.573 0.531 -0.749; H -2.259 -1.187 -0.605; C 2.875 1.074 -1.051; C 1.777 0.037 -1.269; H 3.753 0.902 -1.681; H 2.516 2.082 -1.270; H 3.225 1.081 -0.015; H 2.172 -0.983 -1.082; H 1.447 0.026 -2.318"}}, {"species": "Et", "name": "ethyl radical", "formula": "C2H5", "smiles": "[CH2]C", "spin": "doublet", "⟨S²⟩_in_ωB97M-V": 0.753}], "run_times": ["search over shapes, conformers and spins, with the learned potential OrbMol-v2, 3 runs (7 to 29 atoms): 14 to 189 s each on 4 vCPUs (AMD EPYC, Intel Xeon).", "PBE0-D3(BJ) relaxations and vibrations, in the DFT code (29 atoms): 539 s on 16 vCPUs (AMD EPYC).", "single points in four functionals, with PBE0's charges and bond orders, in the DFT code (29 atoms): 164 s on 16 vCPUs (AMD EPYC).", "PBE0-D3(BJ) relaxations and vibrations, in the DFT code (22 atoms): 1,141 s on 8 vCPUs (AMD EPYC).", "single points in four functionals, with PBE0's charges and bond orders, in the DFT code (22 atoms): 339 s on 8 vCPUs (AMD EPYC).", "PBE0-D3(BJ) relaxations and vibrations, in the DFT code (7 atoms): 20 s on 4 vCPUs (AMD EPYC).", "single points in four functionals, with PBE0's charges and bond orders, in the DFT code (7 atoms): 19 s on 4 vCPUs (AMD EPYC).", "PBE0 single points without and with spin–orbit coupling, in the DFT code, 2 runs (22 to 29 atoms): 25 to 96 s each on 8 vCPUs (AMD EPYC).", "CCSD(T) in a triple-zeta basis, and MP2 in a quadruple-zeta one, in the DFT code (29 atoms): 41 s on one H200.", "CCSD(T) in a triple-zeta basis, and MP2 in a quadruple-zeta one, in the DFT code (22 atoms): 66 s on one H100.", "PBE0 single points without and with spin–orbit coupling, in the DFT code (7 atoms): 6 s on 4 vCPUs (AMD EPYC).", "CCSD(T) in a triple-zeta basis, and MP2 in a quadruple-zeta one, in the DFT code (7 atoms): 9 s on 4 vCPUs (AMD EPYC).", "PBE0-D3(BJ) single points of the two unrelaxed fragments, in the DFT code (22 atoms): 25 s on 8 vCPUs (AMD EPYC)."]}